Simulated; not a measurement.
{"formula": "BaSnTe2", "space_group": "P4/mmm", "property": "relaxed structure and formation energy", "method": {"name": "r²SCAN+rVV10", "program": "dft"}, "notes": ["A learned potential took the relaxation's first steps, and DFT finished it. No distortion of lower symmetry was looked for, except any that an order of spins or orbitals brings, so the crystal may be unstable against one.", "The values with spin–orbit coupling rest on a further run, with no atom moved. All the others leave it out.", "The hull is built from a list of measured and predicted phases of these elements, in the same method. Most of those were relaxed by a learned potential and then loosely by DFT, which in a few left the potential's cell as it was.", "A label such as Te1 counts that element's sites, in the structure's order.", "The formation energy is relative to bcc Ba, grey Sn and trigonal Te.", "Without spin–orbit coupling, a narrow gap in r²SCAN+rVV10 of a compound of Sb, Te, Hg or Tl can be too wide as well as too narrow.", "With spin–orbit coupling a gap in r²SCAN+rVV10 is usually too narrow, so it needn't be nearer the real one than the gap without."], "structure": {"cell": {"a": 4.753, "c": 6.727}, "sites": [["Ba", "1a", 0, 0, 0], ["Sn", "1d", 0.5, 0.5, 0.5], ["Te", "1b", 0, 0, 0.5], ["Te", "1c", 0.5, 0.5, 0]], "relaxed_in": "r²SCAN+rVV10", "before_relaxation": {"source": "a calculated one from the Open Quantum Materials Database", "space_group": "P4/mmm", "cell": {"a": 4.798, "c": 6.794}, "sites": [["Ba", "1a", 0, 0, 0], ["Sn", "1d", 0.5, 0.5, 0.5], ["Te", "1b", 0, 0, 0.5], ["Te", "1c", 0.5, 0.5, 0]]}}, "values": {"formation_energy_eV_per_atom": -1.101, "energy_above_hull_meV_per_atom": 97, "cohesive_energy_eV_per_atom": 3.78, "band_gap_eV": 0.78, "gap_is_direct": true, "least_direct_gap_eV": 0.78, "density_g_per_cm3": 5.59, "volume_Å3_per_atom": 37.99, "magnetic_order": "none", "formation_energy_with_spin_orbit_eV_per_atom": -1.092, "band_gap_with_spin_orbit_eV": 0.55, "least_direct_gap_with_spin_orbit_eV": 0.55, "dimensions_of_bonding": 3, "is_polar": false, "nearest_neighbours_Å": {"Ba–Te": 3.36, "Sn–Te": 3.36}, "neighbours": {"Ba": "6 Te at 3.36 Å [BaTe₆ octahedron]", "Sn": "6 Te at 3.36 Å [SnTe₆ octahedron]", "Te1": "4 Sn at 3.36 Å and 2 Ba at 3.36 Å", "Te2": "4 Ba at 3.36 Å and 2 Sn at 3.36 Å"}, "lowest_mixture_of_other_formulas": [{"formula": "BaTe", "space_group": "Fm-3m", "share_of_atoms": 0.5, "formation_energy_eV_per_atom": -2.114, "structure_is_from": "the Materials Project"}, {"formula": "SnTe", "space_group": "Fm-3m", "share_of_atoms": 0.5, "formation_energy_eV_per_atom": -0.283, "structure_is_from": "the Materials Project"}], "energy_above_that_mixture_meV_per_atom": 97}, "notes_on_the_results": {"notes": ["Through its 6 Te, Ba shares edges with 4 Ba and 8 Sn, and corners with 6 Ba (Ba–Te–Ba 180°). Through its 6 Te, Sn shares edges with 8 Ba and 4 Sn, and corners with 6 Sn (Sn–Te–Sn 180°).", "Another structure of this formula, one built by analogy with a form of BaSnS₂, in space group P2_1/c, lies 72 meV per atom below the crystal. That structure has a formation energy of −1.174 eV per atom and 37.2 Å³ per atom, and is listed with 16 atoms in its primitive cell. On its own mesh of k-points, that structure's gap is 1.7 eV in r²SCAN+rVV10.", "No moments survive from a start with parallel spins.", "The band gap is direct, at R."], "on_the_method": {"known_error": "On compounds with a large volume per atom in our tests, it missed measured formation enthalpies by 0.06 eV per atom and volumes by 1.7% on average. Its competing phases and elements may have used any of our builds. Put on one zero, their energies agreed within 0.13 meV per atom in nine of ten, but about one magnetic run in fifty ended in another state."}}, "run_times": {"relaxation_and_ground_state": ["The learned potential PET-MAD, first guess at the structure, which DFT may not use (4 atoms): 10 s on 4 vCPUs (Intel Xeon).", "r²SCAN+rVV10 single point, 2 runs (4 atoms): 10 s (72 k-points) and 19 s (64 k-points, spin-polarised) on 4 vCPUs (Intel Xeon).", "r²SCAN+rVV10 relaxation, 2 runs (4 atoms): 23 s (108 k-points, 5 steps) and 29 s (256 k-points, 4 steps) on 4 vCPUs (Intel Xeon).", "r²SCAN+rVV10 single point with band energies, 2 runs (4 atoms, 150 k-points): 16 s (bands at 28 k-points) and 26 s (bands at 97 k-points) on 4 vCPUs (Intel Xeon).", "r²SCAN+rVV10+SOC single point with band energies (4 atoms, 72 k-points, bands at 11 k-points): 12 s on 4 vCPUs (Intel Xeon).", "r²SCAN+rVV10+SOC single point with band energies (4 atoms, 72 k-points, with a search for the band edges over many further k-points): 5 s on 16 vCPUs (AMD EPYC).", "Together these used 11 vCPU-minutes."]}}